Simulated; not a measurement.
{"formula": "InAl2P3", "space_group": "Cc", "property": "Pockels effect", "method": {"name": "r²SCAN perturbation theory for χ⁽²⁾, the Raman tensors, the Born charges and the vibrations at Γ, in a clamped cell at 0 K and at low optical frequency", "program": "The DFT code, with our own scripts for combining those by Veithen, Gonze and Ghosez's formula", "known_error": "In our tests on ten bulk crystals with gaps over 1.5 eV in r²SCAN, a main entry was typically 16% from the measured one and 0.6 to 1.3 times it, but three or four times off against films of AlN and GaN, and other entries were rougher."}, "notes": ["r is in Voigt's notation, with x along a, y along b and z normal to both. Symmetry gives the entries that aren't listed, and all change sign in the inverted crystal.", "Each largest value is over all polarisations of the light and directions of the field. The field's sense, which isn't given, is the one that makes r positive, and its parts' signs follow that.", "A field E changes the refractive index n by −n³rE/2.", "The electrons' and the ions' parts are given for the six largest entries only.", "The remaining notes are on the crystal's structure and ground state.", "The gap in r²SCAN is typically 20 to 30% too narrow, by our tests."], "values": {"largest_r_pm_per_V": 1.63, "largest_n3r_pm_per_V": 37.0, "largest_n3r_over_the_permittivity_along_the_field_pm_per_V": 3.54, "of_the_largest_r": {"light_polarised": "at θ = 2° from z and φ = 0° from x", "field": "at θ = 2° from z and φ = 180° from x", "electrons_part_pm_per_V": 2.04, "ions_part_pm_per_V": -0.41, "clamped_permittivity_along_the_field": 10.5, "vibrations_that_give_most": [{"frequency_cm-1": 325, "part_pm_per_V": -0.33, "kinetic_energy": "85% on P and 11% on In"}, {"frequency_cm-1": 109, "part_pm_per_V": 0.17, "kinetic_energy": "39% on In, 32% on P and 29% on Al"}, {"frequency_cm-1": 425, "part_pm_per_V": -0.13, "kinetic_energy": "51% on Al and 49% on P"}]}, "r_pm_per_V": {"r33": -1.63, "r21": -1.15, "r62": -1.12, "r11": 1.06, "r51": 0.78, "r42": 0.78, "r23": 0.76, "r13": 0.74, "r53": -0.05, "r31": 0.01}, "electrons_parts_pm_per_V": {"r33": -2.05, "r21": -1.43, "r62": -1.44, "r11": 1.42, "r51": 0.99, "r42": 1.01}, "ions_parts_pm_per_V": {"r33": 0.42, "r21": 0.28, "r62": 0.32, "r11": -0.36, "r51": -0.21, "r42": -0.23}, "refractive_indices_for_light_polarised": {"at θ = 38° from z and φ = 180° from x": 2.82, "along b": 2.836, "at θ = 52° from z and φ = 0° from x": 2.844}}, "structure": {"cell": {"a": 6.87, "b": 11.917, "c": 6.865, "beta": 109.34}, "sites": [["In", "4a", 0, 0.0863, 0], ["Al", "4a", 0.0002, 0.4172, 1], ["Al", "4a", 0.0006, 0.2535, 0.5005], ["P", "4a", 0.1067, 0.4179, 0.3673], ["P", "4a", 0.1331, 0.2609, 0.869], ["P", "4a", 0.137, 0.093, 0.3906]], "relaxed_in": "r²SCAN", "starting_structure": "a calculated one from the Alexandria database"}, "ground_state": {"method": "r²SCAN", "program": "dft", "energy_above_hull_meV_per_atom": 3, "magnetic_order": "none"}, "notes_on_the_results": {"notes": ["The electrons' response keeps r²SCAN's own gap, which is about 2.0 eV on its k-mesh, though a mesh can miss the band edges. The cell is clamped, as above its acoustic resonances, so the part that a piezoelectric strain adds is left out.", "The product n³r is largest for about the same light and field as r.", "The ratio of n³r to the clamped permittivity along the field is largest for about the same light and field as r."]}, "run_times": {"this_property": ["r²SCAN DFPT Raman tensors and χ⁽²⁾ with their ground state (12 atoms, 4×4×4 k-mesh, 6×6×6 k-mesh for the field's response in a reduced basis): 20 min on 16 vCPUs (AMD EPYC).", "r²SCAN DFPT Γ-point phonons, permittivity and Born charges with their ground state (12 atoms, 4×4×4 k-mesh, 6×6×6 k-mesh for the field's response in a reduced basis): 7.5 min on 16 vCPUs (Intel Xeon).", "Together these used 7.5 vCPU-hours."]}}